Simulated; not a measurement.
{"formula": "BaAu2Zn3", "space_group": "P6/mmm", "property": "plasma frequency and Fermi velocity", "method": {"name": "r²SCAN", "program": "The DFT code and BoltzTraP2 26.3.1", "known_error": "In our tests on 28 metals, its plasma frequencies missed the measured ones by 13% in the median and were mostly too high, most of all in the magnets Fe and FeSn, at 1.7 and 2.6 times the measured."}, "notes": ["BoltzTraP2 interpolated the bands from 832 irreducible k-points. The sums over the Fermi surface are at 300 K, without spin–orbit coupling. The plasma frequency is Drude's, unscreened. All electrons are taken to have one mean free path λ, which isn't calculated. Correlations that make electrons heavier are left out."], "values": {"plasma_frequency_eV": 5.28, "rms_fermi_velocity_1e5_m_per_s": 6.89, "resistivity_times_mean_free_path_1e-16_ohm_m2": 14.2, "lowest_plasma_frequency_eV": 4.15, "highest_plasma_frequency_eV": 7.0, "resistivity_times_mean_free_path_along_best_axis_1e-16_ohm_m2": 8.82, "resistivity_times_mean_free_path_along_worst_axis_1e-16_ohm_m2": 20.5}, "structure": {"cell": {"a": 5.832, "c": 4.251}, "sites": [["Ba", "1a", 0, 0, 0], ["Au", "2c", "1/3", "2/3", 0], ["Zn", "3g", 0.5, 0, 0.5]], "relaxed_in": "r²SCAN", "starting_structure": "a calculated one from the Alexandria database"}, "ground_state": {"method": "r²SCAN", "program": "dft", "energy_above_hull_meV_per_atom": 86, "magnetic_order": "none"}, "notes_on_the_results": {"notes": ["The plasma frequency is 4.15 eV in the ab plane and 7.00 along c, with a root mean square of 5.28. On their own k-mesh, these sums have 0.47 states per eV and atom at the Fermi level.", "The resistivity times λ is 20.5 × 10⁻¹⁶ Ω m² in the ab plane and 8.82 along c, with a harmonic mean of 14.2.", "The remaining notes are on the crystal's structure and ground state.", "The crystal lies 86 meV per atom above another structure of this formula, one from our own calculations in space group Cmcm."]}, "run_times": {"this_property": ["r²SCAN single point with band energies, 2 runs (6 atoms, 441 k-points): 11 s (bands at 60 k-points) and 11 s (bands at 144 k-points) on 4 vCPUs (Intel Xeon).", "r²SCAN single point with band energies, 5 runs (6 atoms, 441 k-points): from 4 s (bands at 360 k-points) to 11 s (bands at 320 k-points) on 16 vCPUs, summing to 33 s.", "BoltzTraP2, band interpolation and Boltzmann transport, 4 runs (6 atoms, 5 bands): from 11 s (60 irreducible k-points) to 14 s (832 irreducible k-points) on 4 vCPUs (Intel Xeon), summing to 50 s.", "Together these used 14 vCPU-minutes."]}}